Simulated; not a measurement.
{"formula": "InV3O9", "space_group": "C2/c", "property": "dielectric response", "method": {"name": "r²SCAN perturbation theory, at 0 K", "program": "dft", "known_error": "In our tests against measurements, in r²SCAN, electronic permittivities under 5, in transition metals' compounds, were typically 10% off (4 crystals), and static ones under 20 were 4% off (85, mostly measured at room temperature)."}, "notes": ["The indices and the reflectance, at normal incidence, hold well below the gap and above the vibrations, and the polarisability is by Clausius and Mossotti's relation. A single permittivity is a mean over directions, and the single index and the reflectance follow from the mean electronic permittivity. The principal indices are listed lowest first, and the birefringence is their spread.", "Tensors have x along a and y in the plane of a and b, and a Born tensor is that of the atom at its site's listed position, with a row for each direction of the field. An element's sites are numbered in the structure's order.", "The listed frequencies are harmonic, at Γ and transverse, with each degenerate set given once. Stability away from Γ wasn't calculated.", "The remaining notes are on the crystal's structure and ground state.", "In our tests on thirteen oxides of pentavalent V, the gap in r²SCAN was from 13% narrower than the measured one to 30% wider, and more often wider."], "structure": {"cell": {"a": 14.443, "b": 7.193, "c": 10.341, "beta": 125.92}, "sites": [["In", "4c", 0.25, 0.25, 0], ["V", "4e", 0, 0.4651, 0.25], ["V", "8f", 0.1159, 0.1016, 0.1773], ["O", "4a", 0, 0, 0], ["O", "8f", 0.0692, 0.3217, 0.193], ["O", "8f", 0.0967, 0.4039, 0.9025], ["O", "8f", 0.1534, 0.0296, 0.8324], ["O", "8f", 0.2252, 0.1266, 0.1666]], "relaxed_in": "r²SCAN", "starting_structure": "a calculated one from the Alexandria database"}, "values": {"static_permittivity": 8.39, "electronic_permittivity": 3.55, "ionic_permittivity": 4.84, "refractive_index": 1.88, "principal_refractive_indices": [1.861, 1.881, 1.907], "birefringence": 0.046, "reflectance_below_the_gap": 0.094, "electronic_polarisability_Å3_per_formula_unit": 23.8, "static_permittivity_tensor": [[8.12, 0, -0.22], [0, 8.96, 0], [-0.22, 0, 8.08]], "electronic_permittivity_tensor": [[3.51, 0, -0.04], [0, 3.64, 0], [-0.04, 0, 3.49]], "born_charges_e": [{"site": "In", "mean": 4.62, "tensor": [[4.7, 0.45, -0.97], [-0.82, 4.68, -0.2], [1.15, 0.51, 4.49]]}, {"site": "V1", "mean": 4.46, "tensor": [[4.66, 0, 0.28], [0, 4.98, 0], [-0.69, 0, 3.74]]}, {"site": "V2", "mean": 4.38, "tensor": [[4.13, -0.87, 0.2], [0.42, 4.42, 0.35], [-0.46, 0.69, 4.6]]}, {"site": "O1", "mean": -2.32, "tensor": [[-0.89, -0.46, -1.1], [-0.82, -1.63, -2.18], [-1.53, -2.0, -4.45]]}, {"site": "O2", "mean": -2.25, "tensor": [[-2.58, 2.43, 0.62], [2.25, -3.43, -0.63], [1.0, -1.14, -0.74]]}, {"site": "O3", "mean": -1.89, "tensor": [[-1.47, 0.7, -0.79], [0.96, -2.05, 1.67], [-0.85, 1.18, -2.15]]}, {"site": "O4", "mean": -1.81, "tensor": [[-0.81, -0.02, 0.19], [0.35, -1.96, -1.34], [0.33, -1.56, -2.66]]}, {"site": "O5", "mean": -1.81, "tensor": [[-3.5, -0.57, 0.68], [-0.64, -0.99, 0.11], [0.52, 0, -0.94]]}], "infrared_active_frequencies_cm-1": [30, 61, 65, 71, 82, 90, 108, 111, 120, 148, 150, 191, 194, 221, 221, 229, 243, 251, 267, 303, 308, 318, 328, 335, 345, 352, 368, 381, 406, 410, 493, 550, 680, 786, 848, 867, 909, 920, 922, 987, 995, 1004], "permittivity_that_each_adds": [0.21, 0.08, 0.04, 0.08, 0.22, 0.15, 0.15, 0.06, 0.31, 0.0, 0.06, 0.42, 0.22, 0.15, 0.19, 0.01, 0.24, 0.01, 0.13, 0.0, 0.01, 0.06, 0.07, 0.05, 0.0, 0.0, 0.0, 0.08, 0.0, 0.03, 0.07, 0.03, 0.46, 0.43, 0.35, 0.1, 0.22, 0.07, 0.08, 0.0, 0.01, 0.0], "other_optical_frequencies_cm-1": [63, 103, 124, 143, 149, 157, 172, 179, 215, 229, 240, 259, 264, 276, 285, 296, 317, 325, 351, 369, 406, 471, 475, 518, 571, 759, 807, 871, 873, 976, 982, 1007, 1034], "highest_polar_longitudinal_frequency_cm-1": 1044}, "ground_state": {"method": "r²SCAN", "program": "dft", "energy_above_hull_meV_per_atom": 0, "magnetic_order": "none"}, "notes_on_the_results": {"notes": ["Of the 4.84 that the ions add to the mean permittivity, 0.46 comes from the vibration at 680 cm⁻¹ (kinetic energy 82% O and 18% V), 0.43 from that at 786 cm⁻¹ (76% O and 23% V) and 0.42 from that at 191 cm⁻¹ (55% O, 31% In and 15% V). The lowest vibration that adds 0.1 or more is at 30 cm⁻¹ (75% O, 15% In and 11% V), and adds 0.21. The polar vibrations' mean frequency, weighted by what each adds and taken over inverse squares, is 109 cm⁻¹.", "The lowest optical vibration's kinetic energy is 75% O, 15% In and 11% V, and the highest one's 74% O and 26% V.", "The structure's symmetry forbids piezoelectricity."]}, "run_times": {"this_property": ["r²SCAN DFPT Γ-point phonons, permittivity and Born charges with their ground state (26 atoms, 24 k-points, further k-points of its own for the field's response): 70 s on 16 vCPUs (AMD EPYC)."]}}